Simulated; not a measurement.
{"formula": "C16H14N2O3", "space_group": "P-1", "property": "band gap", "method": {"name": "HSE06, without phonons or spin–orbit coupling, but for the values that name the coupling", "program": "dft", "known_error": ""}, "notes": ["HSE06's band edges were sought on its k-mesh, at points where the ground state's bands lie at or near their edges, and where its own levels pointed to a narrower gap. So a place that symmetry doesn't fix is usually taken from those bands, and is only rough.", "Coordinates of k are in the reciprocal axes of the conventional cell."], "structure": {"cell": {"a": 6.096, "b": 6.588, "c": 16.682, "alpha": 92.79, "beta": 99.57, "gamma": 99.15}, "sites": [["C", "2i", -0.0084, 0.2252, 0.2218], ["C", "2i", 0.0072, 0.2714, 0.9047], ["C", "2i", 0.0559, 0.9273, 0.132], ["C", "2i", 0.0808, 0.9879, 0.8208], ["C", "2i", 0.0908, 0.692, 0.4356], ["C", "2i", 0.1055, 0.7015, 0.3536], ["C", "2i", 0.2104, 0.3903, 0.8942], ["C", "2i", 0.2835, 0.1076, 0.8116], ["C", "2i", 0.2947, 0.7227, 0.4886], ["C", "2i", 0.3141, 0.7417, 0.3274], ["C", "2i", 0.3496, 0.3083, 0.8473], ["C", "2i", 0.3442, 0.2436, 0.3193], ["C", "2i", 0.4713, 0.7037, 0.9267], ["C", "2i", 0.4392, 0.2456, 0.4071], ["C", "2i", 0.505, 0.7598, 0.4642], ["C", "2i", 0.5172, 0.7718, 0.3817], ["H", "2i", 0.0475, 0.3234, 0.6918], ["H", "2i", 0.0677, 0.3356, 0.5425], ["H", "2i", 0.0359, 0.2105, 0.3516], ["H", "2i", 0.0962, 0.6641, 0.0571], ["H", "2i", 0.0988, 0.3231, 0.1878], ["H", "2i", 0.1553, 0.7041, 0.7718], ["H", "2i", 0.2143, 0.0183, 0.124], ["H", "2i", 0.3143, 0.749, 0.2627], ["H", "2i", 0.3924, 0.0413, 0.7761], ["H", "2i", 0.3226, 0.1956, 0.6389], ["H", "2i", 0.3882, 0.3734, 0.0493], ["H", "2i", 0.4782, 0.7354, 0.8635], ["H", "2i", 0.5067, 0.399, 0.8382], ["H", "2i", 0.4817, 0.8467, 0.9636], ["O", "2i", 0.2604, 0.582, 0.9333], ["O", "2i", 0.3313, 0.7207, 0.5717], ["O", "2i", 0.4674, 0.2622, 0.2678], ["N", "2i", 0.1186, 0.2227, 0.3039], ["N", "2i", 0.3287, 0.2217, 0.4669]], "relaxed_in": "r²SCAN+rVV10", "starting_structure": "a measured one from the Crystallography Open Database"}, "values": {"band_gap_eV": 3.64, "gap_type": "direct", "valence_top_at": "near k = (0.07, 0.13, −0.17)", "conduction_bottom_at": "near k = (0.07, 0.13, −0.17)", "least_direct_gap_eV": 3.64, "band_gap_with_spin_orbit_eV": 3.64}, "ground_state": {"method": "r²SCAN+rVV10", "program": "dft", "energy_above_hull_meV_per_atom": 220, "band_gap_eV": 2.82, "magnetic_order": "none"}, "notes_on_the_results": {"notes": ["The valence bands are as high at the zone-boundary point k = (0, 0, 0.5), to within 0.01 eV.", "The conduction bands are as low at a point near k = (0, 0.25, −0.5), to within 0.01 eV.", "Spin–orbit coupling doesn't change the gap in r²SCAN on this structure, and so is taken not to change HSE06's.", "The remaining notes are on the crystal's structure and ground state.", "Its volume ends 7% smaller than in the measured structure from which it began. The calculation leaves out thermal and zero-point expansion."]}, "run_times": {"this_property": ["HSE06 single point with band energies (70 atoms, 16 k-points, bands at 6 k-points): 42 s on 32 vCPUs (Intel Xeon).", "r²SCAN single point, 2 runs (70 atoms): 13 s (16 k-points) and 35 s (60 k-points) on 16 vCPUs (Intel Xeon).", "r²SCAN single point with band energies, 2 runs (70 atoms, 16 k-points): 26 s (bands at 38 k-points) and 41 s (bands at 82 k-points) on 16 vCPUs (Intel Xeon).", "r²SCAN+SOC single point with band energies (70 atoms, 16 k-points, with a search for the band edges over many further k-points): 38 s on 16 vCPUs (Intel Xeon).", "Together these used 63 vCPU-minutes.", "Of these, the runs added for a study of the band edges with spin–orbit coupling (methods run: r²SCAN, r²SCAN+SOC) used 41 vCPU-minutes.", "A calculation may also rest on runs that weren't added for it."]}}